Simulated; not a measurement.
{"formula": "NH4LiSO4", "space_group": "Pna2_1", "property": "phonon spectrum", "method": {"name": "harmonic phonons by finite displacements in r²SCAN", "program": "Our DFT code for the forces and phonopy 4.13 for the dynamical matrices, with our own scripts for the force constants, their interpolation and the sums", "known_error": "In our tests of r²SCAN, 11 of 136 crystals with a measured structure had an imaginary mode, and in 7 crystals whose lowest mode was at 20i to 73i cm⁻¹, VASP's lay within 9 cm⁻¹ of it. Those tests had phonopy's usual interpolation, and not this one, which hasn't been tested against measurement. It's least sure for the softest sound waves, which it can make too stiff or too soft, above all in layers, chains or molecules."}, "notes": ["The force constants are from frozen waves at 8 distinct wavevectors, on a superlattice that is at least 10 Å across.", "The LO–TO splitting is from Born charges and ε∞ found by perturbation theory in our DFT code with r²SCAN.", "The optical frequencies at Γ are without the shift of the longitudinal modes.", "The zone's boundary is listed only where a wave doubles the cell.", "A negative frequency is an imaginary one.", "Wavevectors q are in the reciprocal axes of the conventional cell.", "The remaining notes are on the crystal's structure and ground state.", "The gap in r²SCAN is typically 20 to 30% too narrow, by our tests."], "caution": "Some of these results are doubtful; see the notes after them.", "values": {"has_imaginary_modes": true, "most_imaginary_frequency_cm-1": -62, "most_imaginary_at": "q = (0, 1/2, 1/2)", "highest_frequency_cm-1": 3472, "optical_frequencies_at_gamma_cm-1": [4, 52, 53, 62, 68, 83, 85, 99, 104, 106, 108, 115, 115, 121, 122, 123, 129, 132, 135, 138, 142, 153, 155, 156, 172, 180, 181, 192, 193, 200, 230, 239, 242, 268, 275, 284, 286, 344, 345, 348, 350, 371, 379, 382, 391, 397, 400, 409, 410, 412, 414, 418, 425, 428, 432, 439, 457, 471, 475, 475, 481, 486, 486, 489, 494, 616, 616, 622, 623, 624, 626, 627, 627, 632, 639, 645, 655, 1001, 1003, 1006, 1007, 1068, 1076, 1079, 1096, 1117, 1122, 1141, 1144, 1161, 1178, 1183, 1207, 1409, 1411, 1421, 1421, 1487, 1489, 1490, 1490, 1524, 1525, 1525, 1526, 1717, 1718, 1727, 1730, 1733, 1735, 1737, 1737, 3141, 3145, 3152, 3153, 3176, 3191, 3193, 3198, 3412, 3413, 3413, 3415, 3463, 3464, 3464, 3469], "highest_longitudinal_frequency_at_gamma_cm-1": 3472, "frequencies_at_zone_boundary_cm-1": {"q = (0, 1/2, 1/2)": [-62, -62, 45, 45, 77, 77, 87, 87, 95, 95, 105, 105, 109, 109, 118, 118, 122, 122, 128, 128, 134, 134, 151, 151, 158, 158, 172, 172, 179, 179, 190, 190, 213, 213, 238, 238, 261, 261, 282, 282, 349, 349, 354, 354, 374, 374, 389, 389, 393, 393, 402, 402, 408, 408, 418, 418, 438, 438, 455, 455, 467, 467, 473, 473, 486, 486, 500, 500, 613, 613, 618, 618, 633, 633, 635, 635, 640, 640, 644, 644, 1004, 1004, 1006, 1006, 1094, 1094, 1112, 1112, 1128, 1128, 1146, 1146, 1154, 1154, 1188, 1188, 1415, 1415, 1425, 1425, 1487, 1487, 1494, 1494, 1522, 1522, 1527, 1527, 1726, 1726, 1731, 1731, 1733, 1733, 1743, 1743, 3146, 3146, 3152, 3152, 3181, 3181, 3190, 3190, 3414, 3414, 3416, 3416, 3465, 3465, 3470, 3470], "q = (0, 0, 1/2)": [-53, -53, 38, 38, 83, 83, 88, 88, 97, 97, 101, 101, 110, 110, 114, 114, 123, 123, 131, 131, 133, 133, 146, 146, 160, 160, 171, 171, 179, 179, 188, 188, 220, 220, 231, 231, 262, 262, 282, 282, 350, 350, 355, 355, 372, 372, 381, 381, 400, 400, 403, 403, 412, 412, 415, 415, 443, 443, 450, 450, 471, 471, 476, 476, 490, 490, 490, 490, 614, 614, 615, 615, 633, 633, 634, 634, 642, 642, 644, 644, 1004, 1004, 1005, 1005, 1100, 1100, 1120, 1120, 1122, 1122, 1141, 1141, 1156, 1156, 1184, 1184, 1415, 1415, 1424, 1424, 1487, 1487, 1494, 1494, 1522, 1522, 1528, 1528, 1726, 1726, 1731, 1731, 1734, 1734, 1743, 1743, 3148, 3148, 3150, 3150, 3181, 3181, 3189, 3189, 3414, 3414, 3416, 3416, 3465, 3465, 3469, 3469], "q = (1/2, 1/2, 1/2)": [-39, -39, 39, 39, 71, 71, 87, 87, 96, 96, 97, 97, 106, 106, 108, 108, 120, 120, 126, 126, 138, 138, 144, 144, 160, 160, 170, 170, 185, 185, 191, 191, 225, 225, 225, 225, 272, 272, 272, 272, 352, 352, 353, 353, 381, 381, 385, 385, 396, 396, 399, 399, 410, 410, 415, 415, 440, 440, 451, 451, 470, 470, 471, 471, 493, 493, 499, 499, 614, 614, 620, 620, 632, 632, 635, 635, 640, 640, 642, 642, 1004, 1004, 1005, 1005, 1090, 1090, 1106, 1106, 1129, 1129, 1133, 1133, 1175, 1175, 1183, 1183, 1418, 1418, 1422, 1422, 1490, 1490, 1491, 1491, 1524, 1524, 1525, 1525, 1729, 1729, 1729, 1729, 1737, 1737, 1739, 1739, 3147, 3147, 3150, 3150, 3186, 3186, 3187, 3187, 3415, 3415, 3415, 3415, 3467, 3467, 3467, 3467], "q = (1/2, 0, 1/2)": [-30, -30, -30, -30, 91, 91, 91, 91, 100, 100, 100, 100, 112, 112, 112, 112, 121, 121, 121, 121, 136, 136, 136, 136, 164, 164, 164, 164, 186, 186, 186, 186, 224, 224, 224, 224, 273, 273, 273, 273, 353, 353, 353, 353, 381, 381, 381, 381, 398, 398, 398, 398, 412, 412, 412, 412, 448, 448, 448, 448, 474, 474, 474, 474, 493, 493, 493, 493, 614, 614, 614, 614, 633, 633, 633, 633, 643, 643, 643, 643, 1005, 1005, 1005, 1005, 1101, 1101, 1101, 1101, 1132, 1132, 1132, 1132, 1176, 1176, 1176, 1176, 1420, 1420, 1420, 1420, 1490, 1490, 1490, 1490, 1525, 1525, 1525, 1525, 1729, 1729, 1729, 1729, 1738, 1738, 1738, 1738, 3149, 3149, 3149, 3149, 3186, 3186, 3186, 3186, 3415, 3415, 3415, 3415, 3467, 3467, 3467, 3467], "q = (1/2, 0, 0)": [17, 17, 43, 43, 44, 44, 66, 66, 87, 87, 98, 98, 110, 110, 115, 115, 126, 126, 131, 131, 135, 135, 143, 143, 152, 152, 157, 157, 180, 180, 197, 197, 223, 223, 241, 241, 275, 275, 291, 291, 347, 347, 351, 351, 383, 383, 388, 388, 397, 397, 410, 410, 418, 418, 428, 428, 429, 429, 459, 459, 470, 470, 483, 483, 486, 486, 495, 495, 616, 616, 623, 623, 628, 628, 629, 629, 634, 634, 650, 650, 1002, 1002, 1007, 1007, 1071, 1071, 1089, 1089, 1118, 1118, 1142, 1142, 1192, 1192, 1207, 1207, 1416, 1416, 1422, 1422, 1487, 1487, 1493, 1493, 1524, 1524, 1526, 1526, 1723, 1723, 1725, 1725, 1733, 1733, 1736, 1736, 3145, 3145, 3152, 3152, 3180, 3180, 3221, 3221, 3412, 3412, 3415, 3415, 3463, 3463, 3467, 3467], "q = (0, 1/2, 0)": [25, 25, 47, 47, 58, 58, 68, 68, 93, 93, 97, 97, 101, 101, 118, 118, 119, 119, 126, 126, 135, 135, 142, 142, 152, 152, 158, 158, 181, 181, 204, 204, 214, 214, 240, 240, 270, 270, 286, 286, 345, 345, 350, 350, 382, 382, 386, 386, 394, 394, 408, 408, 411, 411, 422, 422, 443, 443, 445, 445, 470, 470, 484, 484, 492, 492, 503, 503, 620, 620, 622, 622, 624, 624, 630, 630, 635, 635, 650, 650, 1004, 1004, 1005, 1005, 1074, 1074, 1088, 1088, 1129, 1129, 1154, 1154, 1179, 1179, 1202, 1202, 1410, 1410, 1423, 1423, 1486, 1486, 1496, 1496, 1524, 1524, 1527, 1527, 1718, 1718, 1730, 1730, 1732, 1732, 1737, 1737, 3142, 3142, 3158, 3158, 3182, 3182, 3201, 3201, 3413, 3413, 3416, 3416, 3464, 3464, 3469, 3469], "q = (1/2, 1/2, 0)": [32, 32, 45, 45, 59, 59, 80, 80, 89, 89, 93, 93, 105, 105, 114, 114, 120, 120, 125, 125, 131, 131, 136, 136, 157, 157, 162, 162, 184, 184, 194, 194, 222, 222, 238, 238, 271, 271, 286, 286, 347, 347, 350, 350, 383, 383, 389, 389, 395, 395, 407, 407, 416, 416, 421, 421, 432, 432, 455, 455, 477, 477, 478, 478, 496, 496, 496, 496, 621, 621, 621, 621, 628, 628, 629, 629, 636, 636, 646, 646, 1004, 1004, 1005, 1005, 1076, 1076, 1085, 1085, 1130, 1130, 1131, 1131, 1199, 1199, 1199, 1199, 1413, 1413, 1424, 1424, 1485, 1485, 1497, 1497, 1525, 1525, 1525, 1525, 1723, 1723, 1725, 1725, 1734, 1734, 1735, 1735, 3145, 3145, 3151, 3151, 3180, 3180, 3215, 3215, 3413, 3413, 3415, 3415, 3464, 3464, 3466, 3466]}, "dispersion_cm-1": {"(ζ, 0, 0)": {"ζ = 0": [0, 0, 0, 4, 52, 53, 62, 74, 83, 85, 99, 105, 106, 108, 115, 121, 122, "…", 3415, 3463, 3463, 3465, 3469], "ζ = 1/4*": [-17, 20, 32, 35, 47, 51, 57, 73, 84, 87, 99, 104, 108, 109, 111, "…", 3415, 3415, 3463, 3463, 3465, 3468], "ζ = 7/24*": [-17, 22, 36, 38, 45, 51, 56, 73, 85, 87, 99, 103, 107, 110, 112, "…", 3415, 3415, 3463, 3463, 3465, 3468], "ζ = 1/2": [17, 17, 43, 43, 44, 44, 66, 66, 87, 87, 98, 98, 110, 110, 115, 115, 126, 126, 131, 131, 135, 135, 143, 143, 152, 152, 157, 157, 180, 180, "…", 3221, 3221, 3412, 3412, 3415, 3415, 3463, 3463, 3467, 3467]}, "(0, ζ, 0)": {"ζ = 0": [0, 0, 0, 4, 52, 57, 62, 68, 84, 85, 104, 105, 106, 108, 115, 115, 121, "…", 3416, 3463, 3464, 3469, 3469], "ζ = 1/12*": [-5, 9, 13, 15, 53, 57, 62, 68, 81, 88, 103, 104, 106, 109, 115, "…", 3416, 3463, 3464, 3469, 3469], "ζ = 1/4*": [9, 27, 32, 35, 58, 58, 62, 68, 77, 90, 102, 103, 109, 110, 113, "…", 3416, 3463, 3464, 3469, 3469], "ζ = 1/2": [25, 25, 47, 47, 58, 58, 68, 68, 93, 93, 97, 97, 101, 101, 118, 118, 119, 119, 126, 126, 135, 135, 142, 142, 152, 152, 158, 158, 181, 181, "…", 3201, 3201, 3413, 3413, 3416, 3416, 3464, 3464, 3469, 3469]}, "(0, 0, ζ)": {"ζ = 0": [0, 0, 0, 4, 53, 54, 62, 68, 83, 91, 99, 104, 108, 109, 115, 115, 121, "…", 3418, 3463, 3464, 3469, 3472], "ζ = 1/4*": [-47, 20, 30, 48, 55, 75, 79, 85, 92, 95, 97, 104, 105, 109, 112, "…", 3418, 3464, 3466, 3468, 3472], "ζ = 5/12*": [-57, -42, 39, 39, 78, 78, 88, 94, 95, 99, 99, 100, 109, 109, 112, "…", 3417, 3465, 3466, 3468, 3470], "ζ = 1/2": [-53, -53, 38, 38, 83, 83, 88, 88, 97, 97, 101, 101, 110, 110, 114, 114, 123, 123, 131, 131, 133, 133, 146, 146, 160, 160, 171, 171, 179, 179, "…", 3189, 3189, 3414, 3414, 3416, 3416, 3465, 3465, 3469, 3469]}}, "density_of_states": {"bin_width_cm-1": 200, "percent_of_modes": [23, 14, 14, 9, 0, 12, 0, 9, 6, 0, 0, 0, 0, 0, 0, 5, 1, 6], "percent_imaginary": 1.1}, "mean_frequency_cm-1": null, "zero_point_energy_meV_per_atom": null, "vibrational_entropy_J_per_K_mol_atoms": null, "isochoric_heat_capacity_J_per_K_mol_atoms": null}, "structure": {"cell": {"a": 8.744, "b": 9.087, "c": 5.27}, "sites": [["Li", "4a", 0.1827, 0.0876, 0], ["N", "4a", 0.0037, 0.279, 0.4853], ["H", "4a", 0.0089, 0.8229, 0.9063], ["H", "4a", 0.0305, 0.2682, 0.6732], ["H", "4a", 0.093, 0.333, 0.3957], ["H", "4a", 0.0961, 0.6615, 0.9604], ["S", "4a", 0.203, 0.919, 0.4974], ["O", "4a", 0.035, 0.9091, 0.4973], ["O", "4a", 0.2303, 0.2825, 0.8949], ["O", "4a", 0.2422, 0.4426, 0.2619], ["O", "4a", 0.2479, 0.5461, 0.8393]], "relaxed_in": "r²SCAN", "starting_structure": "a calculated one from the Materials Project"}, "ground_state": {"method": "r²SCAN", "program": "our DFT code", "energy_above_hull_meV_per_atom": 0, "magnetic_order": "none"}, "notes_on_the_results": {"notes": ["For the interpolation, each force constant, apart from the dipoles' part, which is summed by Ewald's method, is shared among its pair's periodic images, with weights that fall as the seventh power of their distance, and the shares are then adjusted to meet Born and Huang's conditions of rotational invariance and zero stress. That leaves the modes at the superlattice's own wavevectors as they were calculated.", "There are imaginary modes at 4 of the 8 wavevectors that were calculated. The lowest calculated mode is 62i cm⁻¹ at q = (0, 1/2, 1/2). It has 71% of its kinetic energy on O and 16% on H. H moves furthest. So the crystal would distort at 0 K, unless zero-point motion prevents it. Heat can make such a structure stable, which harmonic phonons can't show.", "The sums over the modes don't count as values, since they need every mode to be real. With every imaginary mode, which is 1.1% of all, taken as a real one of the same size, the sums over the zone give a mean frequency of 964 cm⁻¹, a zero-point energy of 179.3 meV per atom, and at 298 K an entropy of 14.6 and a heat capacity of 12.6 J/(K·mol of atoms). The lowest gap in the spectrum runs from 245 to 261 cm⁻¹.", "The dispersion's lines are in the reciprocal axes of the conventional cell, and run from Γ up to the wave that doubles the primitive cell. A point with * is interpolated, which is least sure for the lowest branches, and can make a real mode imaginary, or an imaginary one real. At ζ = 0 the longitudinal modes have their shift for that direction. Only the lowest and the highest modes are listed, and … stands for the rest."]}, "run_times": {"this_property": ["Our DFT code, r²SCAN single point (44 atoms, 32 k-points): 21 s on 4 vCPUs (AMD EPYC).", "Our DFT code, r²SCAN single point, 297 runs: from 8 s (44 atoms, 32 k-points) to 25 s (88 atoms, 16 k-points) on 16 vCPUs (AMD EPYC), summing to 77 min.", "Our DFT code, r²SCAN DFPT permittivity and Born charges with their ground state (44 atoms, 24 k-points, further k-points of its own for the field's response): 25 s on 16 vCPUs (AMD EPYC).", "phonopy, phonon spectrum and thermal properties from given force constants (44 atoms): 14 s on 4 vCPUs (AMD EPYC).", "phonopy, phonon spectrum and thermal properties from given force constants (44 atoms): 1.7 min on 1 vCPU (Intel Xeon).", "phonopy, phonon density of states from given force constants (44 atoms): 15 s on 1 vCPU (Intel Xeon).", "phonopy, phonon dispersion from given force constants (44 atoms): 2 s on 1 vCPU (Intel Xeon).", "Together these used 21 vCPU-hours."]}}